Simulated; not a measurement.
{"material": "Zn₀.₆₈₇₅Mg₀.₃₁₂₅S₀.₂₅Se₀.₇₅/In₀.₃₇₅Ga₀.₆₂₅P on Ge(110)", "family": "junctions between semiconductors of different families", "design": {"substrate": "Ge", "face": "110", "first": "Zn0.6875Mg0.3125S0.25Se0.75", "second": "In0.375Ga0.625P"}, "junction": "Zn₀.₆₈₇₅Mg₀.₃₁₂₅S₀.₂₅Se₀.₇₅/In₀.₃₇₅Ga₀.₆₂₅P on Ge(110)", "substrate": "Ge", "face": "110", "method": "VASP. Each layer is strained to the substrate's lattice and relaxed in r²SCAN+rVV10. Its band edges are HSE06's, plus the shift that spin–orbit coupling gives the valence edge in r²SCAN. A superlattice of the two, relaxed in r²SCAN, lines them up. An alloy's conduction edge is the centre of its lowest unfolded valley. Its valence edge comes from the centre of its cell's three top levels, split again by the standard three-band formula, with its parents' calculated splitting under this strain and the cell's own strength of spin–orbit coupling.", "check_against_measurements": {"summary": "Against 14 measured junctions between families, the barrier for holes missed by 0.38 eV on average and by up to 0.75. Ten have germanium or its tin alloy as one side, six of them from one laboratory, and all ten steps came out too large in size. Only two join a III–V to a II–VI, and both came out about 0.2 eV too small. The other two, with silicon and copper chloride, came out 0.6 eV too small, and silicon-rich layers were left out of these rules after that was seen. Ten were measured on (001), where the offset depends on the interface's make-up, and all were calculated on (110). Barriers for electrons missed by 0.34 on average, their changes were no better than predicting none, and the gaps weren't scored.", "properties": {"barrier for holes": {"bar": "missed, with values 0.38 eV off on average against a bar of 0.34, though its error in a change is 0.17 where predicting no change has 0.49", "least_change_taken_as_resolved": "0.65 eV"}}, "failed": {"barrier for electrons": "an error in a change of 0.34 eV, against a bar of 0.17 and 0.33 for predicting no change"}}, "limits": "The atoms are at rest and the interfaces abrupt. Each layer is taken as coherent and uniform, whether or not it could be grown so. This method's gaps are mostly too small, by up to about 0.3 eV in cubic III–V compounds, 0.5 in cubic II–VI ones and 0.9 in ZnO, so it can close a narrow gap that is really open. Real interfaces between families mix and dope each other, which is left out. Against the centre of the top levels in cells of 256 atoms, in r²SCAN without spin–orbit coupling, an alloy's valence edge was mostly within 0.04 eV, but up to 0.12 too low in alloys of very unlike anions, whose highest, partly localised level lay up to 0.18 above it. The small cell also mixes the valleys, so the conduction edge can lie 0.3 eV above the cell's lowest level, and is then uncertain by about 0.1.", "definition": "A barrier is the step in energy that a carrier meets in passing from the first layer into the second, as the mean of the superlattice's two interfaces. For electrons it is the second layer's conduction edge less the first's, and for holes the first layer's valence edge less the second's.", "barriers_eV": {"HSE06": {"electrons": 0.035, "holes": -0.948}, "HSE06 with spin–orbit coupling": {"electrons": 0.035, "holes": -0.858}}, "alignment_as_calculated": "of type II, with electrons in the first layer and holes in the second, whose edges lie 1.91 eV apart, though its smaller barrier is near enough to zero for the method's error to change the type", "first_layer": {"material": "Zn0.6875Mg0.3125S0.25Se0.75", "cell": "one special quasirandom structure of 32 atoms", "unstrained_a_by_Vegards_law_A": 5.667, "mean_strain_in_plane_percent": -0.3, "strain_along_growth_axis_percent": 0.17, "mean_tensile_stress_in_plane_GPa": -0.3, "mean_bond_lengths_A": {"Mg–S": 2.453, "Mg–Se": 2.53, "Zn–S": 2.35, "Zn–Se": 2.45}, "band_gap_eV": {"HSE06": 2.866, "HSE06 with spin–orbit coupling": 2.764}, "HSE06_valleys_above_conduction_edge_eV": {"Γ": [0.0], "X": [1.12, 1.12, 1.08], "Δ": [1.26, 1.26, 1.23], "L": [1.37, 1.36, 1.29, 1.28]}, "splitting_of_top_two_valence_bands_from_its_parents_under_this_strain_eV": 0.02, "small_cells_own_highest_level_above_the_valence_edge_eV": 0.01, "structure_before_relaxing": {"cell_A": [[7.99, 0.0, 0.0], [0.0, 11.3, 0.0], [0.0, 0.0, 8.029]], "symbols": ["Zn", "S", "Zn", "Se", "Zn", "Se", "Zn", "Se", "Zn", "S", "Zn", "Se", "Mg", "Se", "Zn", "Se", "Zn", "S", "Mg", "S", "Zn", "Se", "Zn", "Se", "Mg", "Se", "Zn", "Se", "Mg", "Se", "Mg", "Se"], "positions_A": [[0.0, 0.0, 1.004], [0.0, 1.412, 3.011], [1.998, 2.825, 3.011], [1.998, 4.238, 1.004], [0.0, 0.0, 5.018], [0.0, 1.412, 7.025], [1.998, 2.825, 7.025], [1.998, 4.238, 5.018], [0.0, 5.65, 1.004], [0.0, 7.062, 3.011], [1.998, 8.475, 3.011], [1.998, 9.888, 1.004], [0.0, 5.65, 5.018], [0.0, 7.062, 7.025], [1.998, 8.475, 7.025], [1.998, 9.888, 5.018], [3.995, 0.0, 1.004], [3.995, 1.412, 3.011], [5.993, 2.825, 3.011], [5.993, 4.238, 1.004], [3.995, 0.0, 5.018], [3.995, 1.412, 7.025], [5.993, 2.825, 7.025], [5.993, 4.238, 5.018], [3.995, 5.65, 1.004], [3.995, 7.062, 3.011], [5.993, 8.475, 3.011], [5.993, 9.888, 1.004], [3.995, 5.65, 5.018], [3.995, 7.062, 7.025], [5.993, 8.475, 7.025], [5.993, 9.888, 5.018]]}, "structure_after_relaxing": {"cell_A": [[7.99, 0.0, 0.0], [0.0, 11.3, 0.0], [0.0, 0.0, 8.028]], "symbols": ["Zn", "S", "Zn", "Se", "Zn", "Se", "Zn", "Se", "Zn", "S", "Zn", "Se", "Mg", "Se", "Zn", "Se", "Zn", "S", "Mg", "S", "Zn", "Se", "Zn", "Se", "Mg", "Se", "Zn", "Se", "Mg", "Se", "Mg", "Se"], "positions_A": [[0.034, 0.059, 1.067], [0.058, 1.355, 3.006], [1.976, 2.668, 3.005], [1.935, 4.157, 1.054], [0.024, 0.065, 4.958], [-0.003, 1.391, 7.035], [1.981, 2.801, 7.041], [1.981, 4.103, 4.979], [-0.031, 5.64, 1.064], [-0.011, 7.109, 2.932], [1.923, 8.472, 2.991], [1.99, 9.916, 1.018], [0.002, 5.683, 4.931], [0.036, 7.05, 7.083], [1.973, 8.53, 7.035], [1.983, 9.904, 4.999], [3.963, 0.053, 1.072], [3.923, 1.372, 3.001], [5.996, 2.688, 2.925], [6.076, 4.204, 0.987], [3.972, 0.059, 4.954], [4.008, 1.414, 7.044], [6.022, 2.846, 7.093], [6.007, 4.132, 5.021], [4.053, 5.573, 1.026], [4.01, 7.167, 2.996], [6.073, 8.502, 3.004], [6.001, 10.007, 1.093], [3.99, 5.629, 4.995], [3.941, 7.102, 7.04], [5.993, 8.564, 7.05], [6.006, 9.984, 4.946]]}}, "second_layer": {"material": "In0.375Ga0.625P", "cell": "one special quasirandom structure of 32 atoms", "unstrained_a_by_Vegards_law_A": 5.604, "mean_strain_in_plane_percent": 0.82, "strain_along_growth_axis_percent": -0.6, "mean_tensile_stress_in_plane_GPa": 1.3, "mean_bond_lengths_A": {"Ga–P": 2.383, "In–P": 2.528}, "band_gap_eV": {"HSE06": 1.953, "HSE06 with spin–orbit coupling": 1.941}, "HSE06_valleys_above_conduction_edge_eV": {"Γ": [0.0], "L": [0.18, 0.18, 0.31, 0.31], "X": [0.28, 0.28, 0.21], "Δ": [0.28, 0.28, 0.23]}, "splitting_of_top_two_valence_bands_from_its_parents_under_this_strain_eV": 0.071, "small_cells_own_highest_level_above_the_valence_edge_eV": 0.045, "structure_before_relaxing": {"cell_A": [[7.99, 0.0, 0.0], [0.0, 11.3, 0.0], [0.0, 0.0, 7.886]], "symbols": ["In", "P", "In", "P", "Ga", "P", "In", "P", "In", "P", "Ga", "P", "In", "P", "Ga", "P", "Ga", "P", "Ga", "P", "Ga", "P", "Ga", "P", "In", "P", "Ga", "P", "Ga", "P", "Ga", "P"], "positions_A": [[0.0, 0.0, 0.986], [0.0, 1.412, 2.957], [1.998, 2.825, 2.957], [1.998, 4.238, 0.986], [0.0, 0.0, 4.929], [0.0, 1.412, 6.901], [1.998, 2.825, 6.901], [1.998, 4.238, 4.929], [0.0, 5.65, 0.986], [0.0, 7.062, 2.957], [1.998, 8.475, 2.957], [1.998, 9.888, 0.986], [0.0, 5.65, 4.929], [0.0, 7.062, 6.901], [1.998, 8.475, 6.901], [1.998, 9.888, 4.929], [3.995, 0.0, 0.986], [3.995, 1.412, 2.957], [5.993, 2.825, 2.957], [5.993, 4.238, 0.986], [3.995, 0.0, 4.929], [3.995, 1.412, 6.901], [5.993, 2.825, 6.901], [5.993, 4.238, 4.929], [3.995, 5.65, 0.986], [3.995, 7.062, 2.957], [5.993, 8.475, 2.957], [5.993, 9.888, 0.986], [3.995, 5.65, 4.929], [3.995, 7.062, 6.901], [5.993, 8.475, 6.901], [5.993, 9.888, 4.929]]}, "structure_after_relaxing": {"cell_A": [[7.99, 0.0, 0.0], [0.0, 11.3, 0.0], [0.0, 0.0, 7.878]], "symbols": ["In", "P", "In", "P", "Ga", "P", "In", "P", "In", "P", "Ga", "P", "In", "P", "Ga", "P", "Ga", "P", "Ga", "P", "Ga", "P", "Ga", "P", "In", "P", "Ga", "P", "Ga", "P", "Ga", "P"], "positions_A": [[-0.027, -0.058, 0.985], [-0.096, 1.392, 3.061], [2.031, 2.764, 2.994], [1.99, 4.245, 0.985], [-0.038, -0.044, 4.923], [-0.096, 1.392, 6.786], [2.031, 2.764, 6.853], [2.104, 4.366, 4.923], [-0.05, 5.695, 0.985], [-0.008, 7.272, 2.954], [2.037, 8.53, 2.987], [2.109, 9.838, 0.985], [-0.042, 5.698, 4.923], [-0.008, 7.272, 6.893], [2.037, 8.53, 6.859], [1.999, 9.944, 4.923], [4.035, -0.068, 0.985], [4.086, 1.278, 2.955], [5.952, 2.755, 2.988], [5.987, 4.058, 0.985], [4.03, -0.057, 4.923], [4.086, 1.278, 6.892], [5.952, 2.755, 6.859], [5.88, 4.178, 4.923], [4.035, 5.689, 0.985], [4.015, 7.155, 3.057], [5.964, 8.521, 2.987], [5.89, 9.787, 0.985], [4.032, 5.701, 4.923], [4.015, 7.155, 6.79], [5.964, 8.521, 6.86], [5.992, 9.893, 4.923]]}}, "superlattice_before_relaxing": {"cell_A": [[7.99, 0.0, 0.0], [0.0, 11.3, 0.0], [0.0, 0.0, 31.811]], "symbols": ["Zn", "S", "Zn", "Se", "Zn", "Se", "Zn", "Se", "Zn", "S", "Zn", "Se", "Mg", "Se", "Zn", "Se", "Zn", "S", "Mg", "S", "Zn", "Se", "Zn", "Se", "Mg", "Se", "Zn", "Se", "Mg", "Se", "Mg", "Se", "Zn", "S", "Zn", "Se", "Zn", "Se", "Zn", "Se", "Zn", "S", "Zn", "Se", "Mg", "Se", "Zn", "Se", "Zn", "S", "Mg", "S", "Zn", "Se", "Zn", "Se", "Mg", "Se", "Zn", "Se", "Mg", "Se", "Mg", "Se", "In", "P", "In", "P", "Ga", "P", "In", "P", "In", "P", "Ga", "P", "In", "P", "Ga", "P", "Ga", "P", "Ga", "P", "Ga", "P", "Ga", "P", "In", "P", "Ga", "P", "Ga", "P", "Ga", "P", "In", "P", "In", "P", "Ga", "P", "In", "P", "In", "P", "Ga", "P", "In", "P", "Ga", "P", "Ga", "P", "Ga", "P", "Ga", "P", "Ga", "P", "In", "P", "Ga", "P", "Ga", "P", "Ga", "P"], "positions_A": [[0.034, 0.059, 1.067], [0.058, 1.355, 3.006], [1.976, 2.668, 3.005], [1.935, 4.157, 1.054], [0.024, 0.065, 4.958], [7.987, 1.391, 7.035], [1.981, 2.801, 7.041], [1.981, 4.103, 4.979], [7.959, 5.64, 1.064], [7.979, 7.109, 2.932], [1.923, 8.472, 2.991], [1.99, 9.916, 1.018], [0.002, 5.683, 4.931], [0.036, 7.05, 7.083], [1.973, 8.53, 7.035], [1.983, 9.904, 4.999], [3.963, 0.053, 1.072], [3.923, 1.372, 3.001], [5.996, 2.688, 2.925], [6.076, 4.204, 0.987], [3.972, 0.059, 4.954], [4.008, 1.414, 7.044], [6.022, 2.846, 7.093], [6.007, 4.132, 5.021], [4.053, 5.573, 1.026], [4.01, 7.167, 2.996], [6.073, 8.502, 3.004], [6.001, 10.007, 1.093], [3.99, 5.629, 4.995], [3.941, 7.102, 7.04], [5.993, 8.564, 7.05], [6.006, 9.984, 4.946], [0.034, 0.059, 9.094], [0.058, 1.355, 11.034], [1.976, 2.668, 11.032], [1.935, 4.157, 9.082], [0.024, 0.065, 12.985], [7.987, 1.391, 15.063], [1.981, 2.801, 15.068], [1.981, 4.103, 13.006], [7.959, 5.64, 9.092], [7.979, 7.109, 10.96], [1.923, 8.472, 11.019], [1.99, 9.916, 9.046], [0.002, 5.683, 12.959], [0.036, 7.05, 15.111], [1.973, 8.53, 15.063], [1.983, 9.904, 13.027], [3.963, 0.053, 9.099], [3.923, 1.372, 11.029], [5.996, 2.688, 10.952], [6.076, 4.204, 9.015], [3.972, 0.059, 12.981], [4.008, 1.414, 15.071], [6.022, 2.846, 15.121], [6.007, 4.132, 13.048], [4.053, 5.573, 9.054], [4.01, 7.167, 11.023], [6.073, 8.502, 11.032], [6.001, 10.007, 9.12], [3.99, 5.629, 13.023], [3.941, 7.102, 15.068], [5.993, 8.564, 15.078], [6.006, 9.984, 12.974], [7.963, 11.242, 17.04], [7.894, 1.392, 19.116], [2.031, 2.764, 19.049], [1.99, 4.245, 17.04], [7.953, 11.256, 20.979], [7.894, 1.392, 22.842], [2.031, 2.764, 22.908], [2.104, 4.366, 20.979], [7.941, 5.695, 17.04], [7.982, 7.272, 19.01], [2.037, 8.53, 19.043], [2.109, 9.838, 17.04], [7.948, 5.698, 20.979], [7.982, 7.272, 22.948], [2.037, 8.53, 22.915], [1.999, 9.944, 20.979], [4.035, 11.232, 17.04], [4.086, 1.278, 19.01], [5.952, 2.755, 19.044], [5.987, 4.058, 17.04], [4.03, 11.243, 20.979], [4.086, 1.278, 22.948], [5.952, 2.755, 22.914], [5.88, 4.178, 20.979], [4.035, 5.689, 17.04], [4.015, 7.155, 19.113], [5.964, 8.521, 19.043], [5.89, 9.787, 17.04], [4.032, 5.701, 20.979], [4.015, 7.155, 22.845], [5.964, 8.521, 22.915], [5.992, 9.893, 20.979], [7.963, 11.242, 24.918], [7.894, 1.392, 26.994], [2.031, 2.764, 26.927], [1.99, 4.245, 24.918], [7.953, 11.256, 28.856], [7.894, 1.392, 30.719], [2.031, 2.764, 30.786], [2.104, 4.366, 28.856], [7.941, 5.695, 24.918], [7.982, 7.272, 26.887], [2.037, 8.53, 26.92], [2.109, 9.838, 24.918], [7.948, 5.698, 28.856], [7.982, 7.272, 30.826], [2.037, 8.53, 30.792], [1.999, 9.944, 28.856], [4.035, 11.232, 24.918], [4.086, 1.278, 26.888], [5.952, 2.755, 26.921], [5.987, 4.058, 24.918], [4.03, 11.243, 28.856], [4.086, 1.278, 30.825], [5.952, 2.755, 30.792], [5.88, 4.178, 28.856], [4.035, 5.689, 24.918], [4.015, 7.155, 26.99], [5.964, 8.521, 26.92], [5.89, 9.787, 24.918], [4.032, 5.701, 28.856], [4.015, 7.155, 30.723], [5.964, 8.521, 30.793], [5.992, 9.893, 28.856]]}, "superlattice_after_relaxing": {"cell_A": [[7.99, 0.0, 0.0], [0.0, 11.3, 0.0], [0.0, 0.0, 31.811]], "symbols": ["Zn", "S", "Zn", "Se", "Zn", "Se", "Zn", "Se", "Zn", "S", "Zn", "Se", "Mg", "Se", "Zn", "Se", "Zn", "S", "Mg", "S", "Zn", "Se", "Zn", "Se", "Mg", "Se", "Zn", "Se", "Mg", "Se", "Mg", "Se", "Zn", "S", "Zn", "Se", "Zn", "Se", "Zn", "Se", "Zn", "S", "Zn", "Se", "Mg", "Se", "Zn", "Se", "Zn", "S", "Mg", "S", "Zn", "Se", "Zn", "Se", "Mg", "Se", "Zn", "Se", "Mg", "Se", "Mg", "Se", "In", "P", "In", "P", "Ga", "P", "In", "P", "In", "P", "Ga", "P", "In", "P", "Ga", "P", "Ga", "P", "Ga", "P", "Ga", "P", "Ga", "P", "In", "P", "Ga", "P", "Ga", "P", "Ga", "P", "In", "P", "In", "P", "Ga", "P", "In", "P", "In", "P", "Ga", "P", "In", "P", "Ga", "P", "Ga", "P", "Ga", "P", "Ga", "P", "Ga", "P", "In", "P", "Ga", "P", "Ga", "P", "Ga", "P"], "positions_A": [[-0.016, 0.06, 0.936], [0.046, 1.29, 2.946], [1.974, 2.601, 3.003], [1.92, 4.246, 1.169], [0.021, 0.021, 4.91], [7.976, 1.329, 6.997], [1.975, 2.727, 7.024], [1.975, 4.035, 4.974], [7.922, 5.749, 0.974], [7.968, 7.073, 2.954], [1.915, 8.425, 2.946], [1.99, 9.896, 0.967], [0.009, 5.624, 4.918], [0.032, 7.005, 7.047], [1.972, 8.482, 7.002], [1.98, 9.858, 4.957], [3.998, 0.05, 0.97], [3.937, 1.322, 2.951], [6.005, 2.662, 2.865], [6.075, 4.171, 0.891], [3.967, 0.017, 4.909], [4.007, 1.353, 7.01], [6.015, 2.793, 7.056], [6.001, 4.085, 4.974], [4.077, 5.616, 0.936], [3.999, 7.112, 2.976], [6.059, 8.436, 2.96], [5.989, 9.885, 0.993], [3.972, 5.57, 4.972], [3.947, 7.061, 6.996], [5.999, 8.523, 6.972], [5.999, 9.946, 4.875], [0.024, -0.009, 9.054], [0.053, 1.31, 10.972], [1.985, 2.608, 10.966], [1.94, 4.113, 9.034], [0.031, 0.001, 12.907], [7.99, 1.372, 14.952], [2.019, 2.777, 15.06], [1.985, 4.017, 12.946], [7.956, 5.582, 9.048], [7.978, 7.042, 10.912], [1.924, 8.402, 10.991], [1.99, 9.858, 9.02], [0.018, 5.605, 12.89], [0.071, 7.123, 14.93], [2.027, 8.617, 15.155], [1.99, 9.845, 12.995], [3.969, -0.009, 9.067], [3.941, 1.328, 10.985], [6.005, 2.664, 10.933], [6.068, 4.155, 8.977], [3.967, -0.01, 12.918], [4.0, 1.288, 15.062], [5.977, 2.79, 15.17], [6.007, 4.069, 13.058], [4.054, 5.533, 8.999], [4.007, 7.087, 10.998], [6.067, 8.426, 10.978], [5.997, 9.931, 9.064], [3.978, 5.541, 12.993], [3.942, 7.08, 14.993], [5.982, 8.558, 15.023], [6.005, 9.934, 12.9], [7.968, 11.248, 17.183], [7.895, 1.472, 19.186], [2.026, 2.837, 19.03], [1.997, 4.165, 16.908], [7.953, 11.305, 21.03], [7.894, 1.445, 22.89], [2.029, 2.822, 22.922], [2.103, 4.425, 20.983], [7.978, 5.632, 17.11], [7.986, 7.31, 19.001], [2.031, 8.579, 19.094], [2.1, 9.881, 17.115], [7.946, 5.757, 21.002], [7.985, 7.317, 22.985], [2.035, 8.581, 22.961], [1.996, 9.989, 21.03], [4.016, 11.238, 17.189], [4.079, 1.357, 19.081], [5.952, 2.822, 19.115], [5.99, 4.085, 17.114], [4.03, 11.286, 21.026], [4.085, 1.333, 22.986], [5.952, 2.809, 22.96], [5.879, 4.242, 21.042], [4.002, 5.622, 17.183], [4.008, 7.206, 19.155], [5.965, 8.581, 19.081], [5.886, 9.86, 17.12], [4.03, 5.762, 21.029], [4.015, 7.212, 22.893], [5.97, 8.572, 22.964], [5.995, 9.934, 21.03], [7.969, 11.304, 24.973], [7.899, 1.449, 27.055], [2.038, 2.823, 26.975], [1.992, 4.29, 24.951], [7.955, 11.319, 28.928], [7.89, 1.4, 30.84], [2.007, 2.78, 30.794], [2.111, 4.433, 28.914], [7.945, 5.746, 24.965], [7.988, 7.327, 26.939], [2.04, 8.591, 26.948], [2.109, 9.896, 24.954], [7.953, 5.755, 28.917], [7.978, 7.22, 30.966], [2.006, 8.482, 30.727], [1.996, 10.0, 28.888], [4.036, 11.286, 24.954], [4.087, 1.325, 26.926], [5.953, 2.804, 26.949], [5.988, 4.112, 24.957], [4.036, 11.309, 28.912], [4.1, 1.376, 30.857], [5.988, 2.795, 30.73], [5.887, 4.253, 28.858], [4.034, 5.739, 24.958], [4.016, 7.213, 27.021], [5.968, 8.578, 26.95], [5.897, 9.848, 24.956], [4.036, 5.788, 28.909], [4.01, 7.181, 30.804], [5.985, 8.494, 30.747], [6.001, 9.948, 28.888]]}, "run_times": ["r²SCAN+rVV10 relaxation of a strained layer in VASP, 2 runs (32 atoms): 1,313 to 1,839 s each on 16 vCPUs (AMD EPYC).", "r²SCAN and HSE06 levels of a strained layer in VASP, 2 runs (32 atoms): 1,885 to 2,221 s each on 16 vCPUs (AMD EPYC).", "r²SCAN levels of a strained layer, without and with spin–orbit coupling, in VASP, 2 runs (32 atoms): 841 to 952 s each on 16 vCPUs (AMD EPYC, Intel Xeon).", "r²SCAN relaxation of the superlattice in VASP (128 atoms): 4,655 s on 60 vCPUs (AMD EPYC)."]}